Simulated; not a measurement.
{"formula": "Y2ScMg3", "space_group": "P4/mmm", "property": "plasma frequency and Fermi velocity", "method": {"name": "r²SCAN", "program": "The DFT code and BoltzTraP2 26.3.1", "known_error": "In our tests on 28 metals, its plasma frequencies missed the measured ones by 13% in the median and were mostly too high, most of all in the magnets Fe and FeSn, at 1.7 and 2.6 times the measured."}, "notes": ["BoltzTraP2 interpolated the bands from 140 irreducible k-points. The sums over the Fermi surface are at 300 K, without spin–orbit coupling. The plasma frequency is Drude's, unscreened. All electrons are taken to have one mean free path λ, which isn't calculated. Correlations that make electrons heavier are left out.", "These are the figures of the magnetic order that is given, and can change much with that order."], "caution": "The crystal's structure or ground state is in some doubt; see the notes after the results.", "values": {"plasma_frequency_eV": 3.56, "rms_fermi_velocity_1e5_m_per_s": 3.8, "resistivity_times_mean_free_path_1e-16_ohm_m2": 16.3, "lowest_plasma_frequency_eV": 3.55, "highest_plasma_frequency_eV": 3.57, "resistivity_times_mean_free_path_along_best_axis_1e-16_ohm_m2": 16.3, "resistivity_times_mean_free_path_along_worst_axis_1e-16_ohm_m2": 16.4, "spin_polarisation_of_current_percent": -15}, "structure": {"cell": {"a": 3.739, "c": 11.271}, "sites": [["Y", "2g", 0, 0, 0.3266], ["Sc", "1a", 0, 0, 0], ["Mg", "1d", 0.5, 0.5, 0.5], ["Mg", "2h", 0.5, 0.5, 0.1511]], "relaxed_in": "r²SCAN", "starting_structure": "a calculated one from the Alexandria database"}, "ground_state": {"method": "r²SCAN", "program": "dft", "energy_above_hull_meV_per_atom": 9, "magnetic_order": "ferromagnetic"}, "notes_on_the_results": {"notes": ["The plasma frequency is 3.55 eV in the ab plane and 3.57 along c, with a root mean square of 3.56.", "The resistivity times λ is 16.3 × 10⁻¹⁶ Ω m² in the ab plane and 16.4 along c, with a harmonic mean of 16.3.", "The mean plasma frequency is 2.31 eV for the majority spin and 2.70 eV for the minority spin, which add in squares. In these sums the two spins have 0.35 and 0.52 states per eV and atom, with root-mean-square velocities of 3.90 and 3.74 × 10⁵ m/s. With one relaxation time, the current's spin polarisation is 15%, in favour of the minority spin.", "The remaining notes are on the crystal's structure and ground state.", "DFT often gives a metal weak moments that the real one lacks, so this one's may not be real."]}, "run_times": {"this_property": ["r²SCAN single point with band energies, 3 runs (6 atoms, 800 k-points, spin-polarised): from 11 s (bands at 60 k-points) to 21 s (bands at 320 k-points) on 16 vCPUs (AMD EPYC), summing to 46 s.", "BoltzTraP2, band interpolation and Boltzmann transport, 2 runs (6 atoms, 14 bands): 6 s (60 irreducible k-points) and 7 s (140 irreducible k-points) on 4 vCPUs (AMD EPYC).", "Together these used 13 vCPU-minutes."]}}